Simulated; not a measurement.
{"formula": "Pd12InSn3", "space_group": "P4/mmm", "property": "Bader charges", "method": {"name": "r²SCAN, with Bader's analysis of the density", "program": "our DFT code", "known_error": "In our tests on over 100 crystals, our DFT code's and VASP's mean charges of an element differed by 0.01 e in the median, and by about 0.3 e at most, in perchlorates, where our DFT code's match a calculation with all the electrons."}, "notes": ["A Bader charge is not an oxidation state: in a salt it's usually smaller, and in an alloy it also counts how the atoms share the space.", "Our own script averages the atoms' charges, and gives any maximum of the density on a bond between two like atoms of a non-metal or metalloid to those atoms.", "Electrons between the atoms, as in an electride, count as an atom's unless the density has a maximum there.", "The values leave out spin–orbit coupling."], "values": {"mean_charges_e": {"Pd": -0.29, "In": 0.84, "Sn": 0.88}, "mean_basin_volumes_Å3": {"Pd": 16.3, "In": 14.7, "Sn": 15.5}}, "structure": {"cell": {"a": 4, "c": 16.01}, "sites": [["Pd", "1a", 0, 0, 0], ["Pd", "1b", 0, 0, 0.5], ["Pd", "2g", 0, 0, 0.2511], ["Pd", "4i", 0, 0.5, 0.126], ["Pd", "4i", 0, 0.5, 0.3752], ["In", "1c", 0.5, 0.5, 0], ["Sn", "1d", 0.5, 0.5, 0.5], ["Sn", "2h", 0.5, 0.5, 0.2487]], "relaxed_in": "r²SCAN", "starting_structure": "a calculated one from the Alexandria database"}, "ground_state": {"method": "r²SCAN", "program": "our DFT code", "energy_above_hull_meV_per_atom": 10, "magnetic_order": "none"}, "run_times": {"this_property": ["Our DFT code, r²SCAN single point with Bader charges (16 atoms, 864 k-points): 35 s on 16 vCPUs (Intel Xeon)."]}}